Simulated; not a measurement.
{"kind": "the pinning of a ferroelectric domain wall by a point defect", "material": "PbTiO₃", "phase": "the tetragonal perovskite (P4mm), whose non-polar parent is cubic", "condition": "on its own relaxed lattice", "wall": "head-to-tail 90° wall on (101)", "defect": "Mn in place of Ti paired with a vacancy of O, neutral", "site": "at (0.5, 0.5, 0.5) and (0.5, 0.5, 1) of the non-polar parent's cell", "method": "Plane-wave PAW DFT at 0 K, with no applied field and no zero-point energy, in our DFT code, whose builds are named with the runs below. The main method is r²SCAN+rVV10, on whose forces the structures were relaxed. The periodic cell has 260 sites and two walls, and is 37 Å long. Its vectors are held at the clean cell's for each place. The defect repeats every 9.6 Å along the wall, one to 89 Å², and every energy is for that area. One wall was put at 7 places, 1.4 Å apart. At each, the defect began on its own site, wherever the switching had carried that, and its diffusion wasn't searched. Deep in a domain the defect lies 10.7 Å or more from either wall. Each time DFT relaxed it, the learned potential PET-MAD then relaxed 11 shaken copies, and DFT tried the lowest other forms that it found, and those from the wall's other places, if any. The ion had lost part of its moment in at least one of the relaxed structures, so each was also relaxed with the cell held in another spin state and then let go, and the lower was kept. These walls slide easily, so each was held in place by one weighted sum of the polar shifts about it, with steps that PET-MAD proposed, and the barriers are read from those seven energies, which makes them lower bounds. At the lowest place the wall was then let go. The values in r²SCAN, PBEsol, LDA and HSE06 are single points on the main method's structures, which tend to agree better than separate relaxations would. In one test such points' barriers in the LDA and HSE06 changed by 15 mJ/m² with the cell's length, which is more than this wall's whole barrier, so those aren't given. Our DFT code's energies are on a shifted 2×2×1 k-mesh, at a cutoff of 540 eV (510 in HSE06). Its search for lower electronic states was on for each of those points, and the defect's were spin-polarised.", "numerical_checks": "For 55 cases in AlN, GaN and ZnO, a cell of 1.5 or 2 times the area, with longer columns, changed 54 bindings by 0.012 eV on average (7% of their mean size, and 0.15 eV at most, though some under 0.04 eV rose by half or more), and one by 0.22 eV, or 46% (GaN's N vacancy with a charge of +3, which took another form in the wider cell). But the barrier through the defect, less the clean wall's, fell in 46 of the 47 that have one, on average by about 100% of its mean size, and in nine enough to change its sign. For three defects in PbTiO₃, at 2.25 times the area, those two changes were 27% and 87%. For six at HfO₂'s Pbca wall, at twice the area, they were 7% and 104%, and for a charged vacancy the second changed sign. At another of HfO₂'s (010) walls three bindings fell by 8 to 38%, most for a charged vacancy that had held the wall partway through a step. So barriers, and such bindings, hold only for the cell that is named. Other walls of fluorites, and the niobates, hadn't been compared so. In 16 cases VASP's bindings on the same structures differed by 4% on average. Three times as many shaken copies changed none of 15 defects in AlN, HfO₂ and PbTiO₃ by over 1 meV, but shakes can miss a lower form altogether. Only fluorites can have had such starts, and the method says if they did. ", "series": ["The head-to-tail 90° wall on (101), in PbTiO₃, on its own relaxed lattice, with a defect at (0.5, 0.5, 0.5) and (0.5, 0.5, 1) of the non-polar parent's cell, in a supercell of 260 sites, changing the defect"], "lab_check": "No measured barrier or binding energy was found, nor any directly measured wall energy, so those are unchecked. The check on walls' widths was missed. In the main method PbTiO₃'s 90° wall has a width 2ξ of 3.5 Å, against 10 to 15 Å imaged at room temperature (65 to 77% less), and its energy of 70 mJ/m² is 40% above an estimate from those images (both as quoted in arXiv:cond-mat/0109257). Its 180° wall on SrTiO₃'s lattice goes from −90% to +90% in 1.4 cells, against 2 to 3 (arXiv:2209.01912). BaTiO₃'s 90° wall couldn't be compared, since its unstrained tetragonal phase is unstable at 0 K. PbTiO₃'s c/a is 1.086 in the main method and 1.167 in plain r²SCAN, against 1.064 at room temperature (2 and 10% more; doi:10.1107/S2052520616005114). Fe paired with an oxygen vacancy pins walls more than Nb does, as the hardening of PZT suggests (PMC5458888).", "doubts": ["Some of these results are doubtful; see the notes after them."], "frame": "The wall lies in the xy plane, with the domain A above it and B below, and a step moves it upwards, so that B grows. From the non-polar parent, A's cations are shifted against its anions towards +x, and B's towards −x, and at a 90° wall both towards +z as well. A row is a line of atoms along x.", "meanings": "The binding energy is how far the lowest of the wall's places lies below the defect deep in the domain that it prefers. It's about zero or negative for a defect that repels the wall. The highest climb is the largest rise from any place to a later one as the wall passes, where steps beyond those calculated are taken to have the clean barrier.", "binding_energy_eV": {"r²SCAN+rVV10": 0.068, "r²SCAN": 0.072, "PBEsol": 0.079, "LDA": 0.084, "HSE06": 0.095}, "energy_deep_in_B_less_that_deep_in_A_eV": {"r²SCAN+rVV10": 0.73, "r²SCAN": 0.751, "PBEsol": 0.647, "LDA": 0.817, "HSE06": 0.875}, "clean_wall's_barrier_eV": {"r²SCAN+rVV10": 0.043, "r²SCAN": 0.047, "PBEsol": 0.047}, "highest_climb_to_pass_the_defect_upwards_and_downwards_eV": {"r²SCAN+rVV10": [0.841, 0.111], "r²SCAN": [0.87, 0.119], "PBEsol": [0.773, 0.126]}, "as_the_wall_passes": {"states": ["defect deep in A", "wall 5.0 Å below the pair's middle", "wall 3.6 Å below the pair's middle", "wall 2.3 Å below the pair's middle", "wall 0.8 Å below the pair's middle", "wall 0.7 Å above the pair's middle", "wall 2.0 Å above the pair's middle", "wall 3.5 Å above the pair's middle", "defect deep in B"], "energies_eV": {"r²SCAN+rVV10": [0.0, -0.021, 0.006, -0.068, 0.058, 0.068, 0.292, 0.536, 0.73], "r²SCAN": [0.0, -0.028, -0.002, -0.072, 0.046, 0.061, 0.295, 0.552, 0.751], "PBEsol": [0.0, -0.035, -0.017, -0.079, -0.017, 0.222, 0.464, 0.647], "LDA": [0.0, -0.065, -0.084, 0.012, 0.61, 0.817], "HSE06": [0.0, -0.064, -0.095, 0.044, 0.641, 0.875]}}, "in_r²SCAN+rVV10": {"clean_wall_energy_mJ_per_m2": 69, "single_domain": {"lattice_Å": {"a": 3.875, "c": 4.21}, "change_of_polarisation_as_the_wall_passes_by_Berry_phases_µC_per_cm2": 142.2}, "deep_in_A": {"Mn in place of Ti": {"distances_to_the_nearest_counter_ions_Å": [2.03, 2.03, 2.04, 2.04, 2.18, 4.37], "Bader_charge": 1.5, "moment_µB": 4.37}, "a vacancy of O": {"distances_of_the_nearest_counter_ions_from_the_empty_site_Å": [2.03, 2.54, 2.83, 2.83, 2.88, 2.88]}, "from_the_first_part_to_the_second_Å": [1.51, 0.0, 1.36], "furthest_move_of_a_host_atom": "O, by 0.12 Å"}, "deep_in_B": {"Mn in place of Ti": {"distances_to_the_nearest_counter_ions_Å": [2.01, 2.02, 2.03, 2.03, 2.48, 4.17], "Bader_charge": 1.48, "moment_µB": 4.35}, "a vacancy of O": {"distances_of_the_nearest_counter_ions_from_the_empty_site_Å": [2.08, 2.16, 2.67, 2.67, 3.2, 3.2]}, "from_the_first_part_to_the_second_Å": [1.7, 0.0, 1.2], "furthest_move_of_a_host_atom": "O, by 0.33 Å"}, "at_the_lowest_of_the_wall's_places": {"Mn in place of Ti": {"distances_to_the_nearest_counter_ions_Å": [2.03, 2.03, 2.06, 2.07, 2.11, 4.39], "Bader_charge": 1.5, "moment_µB": 4.36}, "a vacancy of O": {"distances_of_the_nearest_counter_ions_from_the_empty_site_Å": [2.0, 2.54, 2.85, 2.85, 2.87, 2.87]}, "from_the_first_part_to_the_second_Å": [1.46, 0.0, 1.37], "furthest_move_of_a_host_atom": "O, by 0.11 Å"}}, "from_the_last_filled_level_to_the_first_empty_one_on_the_k-mesh_deep_in_A_deep_in_B_and_at_the_lowest_place_eV": {"r²SCAN+rVV10": [0.7, 1.06, 0.78], "HSE06": [2.17, 2.53, 2.27], "with_the_walls_and_no_defect": {"r²SCAN+rVV10": 2.36, "HSE06": 3.27}}, "structure_in_r²SCAN+rVV10": {"about": "The atoms within 3.9 Å of the first-named part of the defect at the lowest of the wall's places, in Å from it.", "atoms": ["Mn 0.000 0.000 0.000", "O -0.051 2.028 -0.053", "O -0.051 -2.028 -0.052", "O -1.478 0.000 1.433", "O 1.487 0.000 -1.435", "O -1.456 0.000 -1.532", "Pb -0.210 1.959 -2.547", "Pb -0.210 -1.959 -2.547", "Pb -2.588 1.922 0.346", "Pb -2.588 -1.922 0.346", "Pb 3.169 -1.992 0.253", "Pb 3.170 1.992 0.253", "Pb 0.470 -1.985 3.188", "Pb 0.470 1.985 3.188", "Ti 2.775 0.000 -2.650", "Ti 0.173 3.862 0.185", "Ti 0.173 -3.862 0.185"]}, "notes_on_the_results": {"doubts": ["In LDA the filled and empty levels of one structure lie only 0.14 eV apart, so its charges may not be where they are named."]}, "run_times": ["r²SCAN+rVV10 relaxation of the unit cell in our DFT code, with starts or steps proposed by the learned potential PET-MAD, and its Berry phases (5 atoms): 31 s on 8 vCPUs (AMD EPYC).", "r²SCAN+rVV10 relaxations and elastic bands of a clean wall in our DFT code, with starts or steps proposed by the learned potential PET-MAD (65 atoms): 1,743 s on 8 vCPUs (AMD EPYC).", "r²SCAN+rVV10 single points in our DFT code, with a search for lower electronic states (65 atoms): 338 s on 8 vCPUs (AMD EPYC).", "r²SCAN+rVV10 relaxations of the clean wall in the defect's cell, in our DFT code, with starts or steps proposed by the learned potential PET-MAD (260 atoms): 2,021 s on 60 vCPUs (Intel Xeon).", "r²SCAN+rVV10 relaxations of the defect with the wall at one place, in our DFT code, with starts or steps proposed by the learned potential PET-MAD, 10 runs (259 atoms): 482 to 5,059 s each on 32 vCPUs (AMD EPYC, Intel Xeon).", "r²SCAN+rVV10 relaxations of the defect in our DFT code, held in another spin state and then let go, 9 runs (259 atoms): 1,144 to 8,486 s each on 32 vCPUs (AMD EPYC, Intel Xeon).", "r²SCAN+rVV10 relaxations in our DFT code, where the defect's forms at the wall's places differed, from each other's: 6 s on 32 vCPUs (AMD EPYC).", "r²SCAN+rVV10 single points in our DFT code, with a search for lower electronic states, 2 runs (259 to 260 atoms): 850 to 3,850 s each on 32 vCPUs (AMD EPYC).", "r²SCAN single points in our DFT code, with a search for lower electronic states, 2 runs (259 to 260 atoms): 750 to 4,688 s each on 32 vCPUs (AMD EPYC).", "PBEsol single points in our DFT code, with a search for lower electronic states, 2 runs (259 to 260 atoms): 233 to 2,455 s each on 32 vCPUs (AMD EPYC).", "LDA single points in our DFT code, with a search for lower electronic states, 2 runs (259 to 260 atoms): 182 to 3,064 s each on 32 vCPUs (AMD EPYC).", "HSE06 single points in our DFT code, with a search for lower electronic states (260 atoms): 4,630 s on 60 vCPUs (Intel Xeon).", "HSE06 single points in our DFT code, with a search for lower electronic states (259 atoms): 989 s on one H100."]}